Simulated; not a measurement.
{"series": "dissociative adsorption, as the site changes (reaction: In(CH₃)₃(g) → In(CH₃)₂* + CH₃*; crystal: GaAs; face: (110); cover of the other sites: none)", "what_changes": "the site", "about": "These values are gathered from the members' own records, and the series may have further members that aren't given here. A pair of members is compared in the methods that have both. The methods disagree on it if two put it in opposite orders, each by more than any stated margin, and it's otherwise too close to tell if one is within that margin. Signs are counted likewise. A percentage is null where the mean size is within the margin. Agreement between methods doesn't show that they're right.", "quantities": [{"quantity": "the adsorption energy, in eV", "methods_and_checks": ["Plane-wave PAW DFT on slabs in the DFT code, with no zero-point terms. A learned potential proposed the structures, r²SCAN+rVV10 converged them, and any other method is a single point on those. This sort of step missed our check against measurements. Against 3 measured activation energies of hydrides' and HCl's sticking on Si(001) and Ge(001), with zero-point terms added and the lowest of our mechanisms for each, r²SCAN+rVV10 was off by 0.33 eV on average (98% of their mean size), and too low in each. On the same structures the error was 0.26 eV (77%) in HSE06-D3(BJ), 0.21 eV (62%) in rev-vdW-DF2, 0.19 eV (57%) in RPBE. An apparent activation energy of sticking is only a rough measure of the saddle's energy from the gas. RPBE has no dispersion term, so can put a state that dispersion binds, as it does a large adsorbed molecule, far too high. The methods' agreement is therefore also counted without it."], "members": [{"member": "at two bonded surface atoms (bare Ga and bare As)", "note": "Its own record lists a doubt. A deeper minimum, in which a bond had already parted, isn't counted.", "r²SCAN+rVV10": -1.16, "HSE06-D3(BJ)": -1.32, "rev-vdW-DF2": -0.87, "RPBE": 0.17, "ωB97M-V": -1.11}, {"member": "at two top atoms that face each other across a trough (bare Ga and bare As)", "note": "Its own record lists a doubt. A deeper minimum, in which a bond had already parted, isn't counted.", "r²SCAN+rVV10": -1.16, "HSE06-D3(BJ)": -1.32, "rev-vdW-DF2": -0.87, "RPBE": 0.16, "ωB97M-V": -1.11}], "agreement": {"margin": 0.03, "all methods but RPBE": {"on_each_member's_sign": {"agree": 2, "disagree": 0}, "on_each_pair's_order": {"agree": 0, "disagree": 0, "too_close_to_tell": 1}}, "all methods": {"on_each_member's_sign": {"agree": 0, "disagree": 2}, "on_each_pair's_order": {"agree": 0, "disagree": 0, "too_close_to_tell": 1}}, "HSE06-D3(BJ) against r²SCAN+rVV10": {"on_each_member's_sign": {"agree": 2, "disagree": 0}, "on_each_pair's_order": {"agree": 0, "disagree": 0, "too_close_to_tell": 1}, "mean_difference": -0.16, "mean_absolute_difference_as_percent_of_the_mean_size": 13.8, "mean_absolute_difference_in_changes_between_members_as_percent_of_their_mean_size": null}, "rev-vdW-DF2 against r²SCAN+rVV10": {"on_each_member's_sign": {"agree": 2, "disagree": 0}, "on_each_pair's_order": {"agree": 0, "disagree": 0, "too_close_to_tell": 1}, "mean_difference": 0.29, "mean_absolute_difference_as_percent_of_the_mean_size": 25.0, "mean_absolute_difference_in_changes_between_members_as_percent_of_their_mean_size": null}, "ωB97M-V against r²SCAN+rVV10": {"on_each_member's_sign": {"agree": 2, "disagree": 0}, "on_each_pair's_order": {"agree": 0, "disagree": 0, "too_close_to_tell": 1}, "mean_difference": 0.05, "mean_absolute_difference_as_percent_of_the_mean_size": 4.3, "mean_absolute_difference_in_changes_between_members_as_percent_of_their_mean_size": null}, "RPBE against r²SCAN+rVV10": {"on_each_member's_sign": {"agree": 0, "disagree": 2}, "on_each_pair's_order": {"agree": 0, "disagree": 0, "too_close_to_tell": 1}, "mean_difference": 1.32, "mean_absolute_difference_as_percent_of_the_mean_size": 114.2, "mean_absolute_difference_in_changes_between_members_as_percent_of_their_mean_size": null}}}, {"quantity": "the reaction energy, in eV", "methods_and_checks": ["Plane-wave PAW DFT on slabs in the DFT code, with no zero-point terms. A learned potential proposed the structures, r²SCAN+rVV10 converged them, and any other method is a single point on those. This sort of step missed our check against measurements. Against 3 measured activation energies of hydrides' and HCl's sticking on Si(001) and Ge(001), with zero-point terms added and the lowest of our mechanisms for each, r²SCAN+rVV10 was off by 0.33 eV on average (98% of their mean size), and too low in each. On the same structures the error was 0.26 eV (77%) in HSE06-D3(BJ), 0.21 eV (62%) in rev-vdW-DF2, 0.19 eV (57%) in RPBE. An apparent activation energy of sticking is only a rough measure of the saddle's energy from the gas. RPBE has no dispersion term, so can put a state that dispersion binds, as it does a large adsorbed molecule, far too high. The methods' agreement is therefore also counted without it."], "members": [{"member": "at two bonded surface atoms (bare Ga and bare As)", "note": "Its own record lists a doubt. A deeper minimum, in which a bond had already parted, isn't counted.", "r²SCAN+rVV10": -1.81, "HSE06-D3(BJ)": -2.03, "rev-vdW-DF2": -1.49, "RPBE": -0.37, "ωB97M-V": -1.85}, {"member": "at two top atoms that face each other across a trough (bare Ga and bare As)", "note": "Its own record lists a doubt. A deeper minimum, in which a bond had already parted, isn't counted.", "r²SCAN+rVV10": -1.51, "HSE06-D3(BJ)": -1.65, "rev-vdW-DF2": -1.19, "RPBE": -0.16, "ωB97M-V": -1.45}], "agreement": {"margin": 0.03, "all methods but RPBE": {"on_each_member's_sign": {"agree": 2, "disagree": 0}, "on_each_pair's_order": {"agree": 1, "disagree": 0}}, "all methods": {"on_each_member's_sign": {"agree": 2, "disagree": 0}, "on_each_pair's_order": {"agree": 1, "disagree": 0}}, "HSE06-D3(BJ) against r²SCAN+rVV10": {"on_each_member's_sign": {"agree": 2, "disagree": 0}, "on_each_pair's_order": {"agree": 1, "disagree": 0}, "mean_difference": -0.18, "mean_absolute_difference_as_percent_of_the_mean_size": 10.8, "mean_absolute_difference_in_changes_between_members_as_percent_of_their_mean_size": 26.7}, "rev-vdW-DF2 against r²SCAN+rVV10": {"on_each_member's_sign": {"agree": 2, "disagree": 0}, "on_each_pair's_order": {"agree": 1, "disagree": 0}, "mean_difference": 0.32, "mean_absolute_difference_as_percent_of_the_mean_size": 19.3, "mean_absolute_difference_in_changes_between_members_as_percent_of_their_mean_size": 0.0}, "ωB97M-V against r²SCAN+rVV10": {"on_each_member's_sign": {"agree": 2, "disagree": 0}, "on_each_pair's_order": {"agree": 1, "disagree": 0}, "mean_difference": 0.01, "mean_absolute_difference_as_percent_of_the_mean_size": 3.0, "mean_absolute_difference_in_changes_between_members_as_percent_of_their_mean_size": 33.3}, "RPBE against r²SCAN+rVV10": {"on_each_member's_sign": {"agree": 2, "disagree": 0}, "on_each_pair's_order": {"agree": 1, "disagree": 0}, "mean_difference": 1.4, "mean_absolute_difference_as_percent_of_the_mean_size": 84.0, "mean_absolute_difference_in_changes_between_members_as_percent_of_their_mean_size": 30.0}}}]}